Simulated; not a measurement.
{"formula": "Ba3SrZn2W2O12", "space_group": "R3m", "property": "lattice thermal conductivity", "of": {"temperature_K": 300}, "method": {"name": "the phonons' Boltzmann equation with three-phonon, four-phonon and isotope scattering, and wave-like tunnelling between branches, on forces from r²SCAN", "program": "The DFT code, phono3py 4.13 and FourPhonon 1.3, with our own scripts for the force constants", "known_error": "In our test of r²SCAN near 300 K on 7 crystals with such strongly damped phonons, it was typically a factor of 1.4 from the measured value, and mostly too low. Our tests had no runs at half the displacements."}, "notes": ["Ba and Sr are ordered here on sites with like surroundings, over which a real sample may mix them at random. The conductivity is the ordered model's. Scattering by disorder is left out, so the disordered alloy's may be several times lower, above all where it mixes unlike masses.", "The conductivity is a mean over directions, for the perfect lattice as it is at 0 K, whether or not that survives to this temperature.", "The force constants were fitted to the forces in 70 randomly displaced supercells, with Born charges found by perturbation theory with r²SCAN.", "The strongest bonds set the cubic forces' share, which says little of a loosely held atom.", "The carriers' medians are weighted by the heat that each mode carries, and that of the free path needn't be the product of the other two. These medians follow whichever modes still carry the heat, so more scattering can raise them.", "Branches are counted from the lowest at each wavevector.", "The phonons' mesh has 441 wavevectors, and a listed mode's share of the heat is that of all its equivalent wavevectors together. The modes nearest Γ also stand for the longer waves that the mesh misses, so their shares, and those of the lowest frequencies, depend on the mesh. The four-phonon rates are sampled at random, so the lifetime and share of a mode that is scattered mostly that way can be far off.", "Tunnelling between branches is in the conductivity, and is left out of the shares of the heat and of the medians.", "An element's sites are numbered in the order in which the structure lists them.", "Wavevectors q are in the reciprocal axes of the conventional cell.", "The values leave out spin–orbit coupling.", "The remaining notes are on the crystal's structure and ground state.", "In a wide-gap oxide of Ti, V, Nb, Ta, Mo or W, the gap in r²SCAN is typically 0 to 15% below the measured edge of absorption, by our tests."], "caution": "Some of these results are doubtful; see the notes after them.", "structure": {"cell": {"a": 5.716, "c": 27.984}, "sites": [["Ba", "3a", 0, 0, 0], ["Ba", "3a", 0, 0, 0.2499], ["Ba", "3a", 0, 0, 0.4997], ["Sr", "3a", 0, 0, 0.7498], ["Zn", "3a", 0, 0, 0.1246], ["Zn", "3a", 0, 0, 0.6251], ["W", "3a", 0, 0, 0.3756], ["W", "3a", 0, 0, 0.8739], ["O", "9b", 0.1576, 0.8424, 0.8339], ["O", "9b", 0.1599, 0.8401, 0.3362], ["O", "9b", 0.1745, 0.8255, 0.0816], ["O", "9b", 0.1748, 0.8252, 0.5806]], "relaxed_in": "r²SCAN", "starting_structure": "a calculated one from the Materials Project"}, "values": {"conductivity_W_per_m_K": 1.9, "conductivity_by_axis_W_per_m_K": {"a": 1.9, "b": 1.9, "c": 1.9}, "isotopically_pure_conductivity_W_per_m_K": 1.9, "conductivity_in_100_nm_grains_W_per_m_K": 1.8, "conductivity_by_axis_within_one_100_nm_grain_W_per_m_K": {"a": 1.8, "b": 1.8, "c": 1.8}, "frequency_below_which_heat_is_carried_in_100_nm_grains_cm-1": {"50%": 114, "90%": 406}, "percent_of_heat_by_the_lowest_three_branches_in_100_nm_grains": 37, "lattice_thermal_diffusivity_mm2_per_s": 0.75, "isochoric_heat_capacity_MJ_per_m3_K": 2.56, "heat_carriers": {"median_free_path_nm": null, "median_speed_km_per_s": 2.2, "median_lifetime_ps": null, "percent_of_heat_capacity_that_carries_half_the_heat": null}, "frequency_below_which_heat_is_carried_cm-1": {"50%": 102, "90%": 403}, "percent_of_heat_by_frequency_cm-1": {"0 to 100": 50, "100 to 200": 17, "200 to 300": 10, "300 to 400": 13, "400 to 500": 5, "500 to 600": 6}, "percent_of_heat_by_branch": {"1": 14, "2": 16, "3": 10, "4": 2, "5": 1, "6": 3, "7 to 60": 54}, "modes_that_carry_the_most_heat": [{"branch": 1, "at": "q = (1/7, 0, 1/3)", "equivalent_wavevectors": 6, "frequency_cm-1": 32, "speed_km_per_s": 3.1, "lifetime_ps": null, "percent_of_heat": null}, {"branch": 3, "at": "q = (1/7, 0, 0)", "equivalent_wavevectors": 6, "frequency_cm-1": 55, "speed_km_per_s": 5.5, "lifetime_ps": null, "percent_of_heat": null}, {"branch": 3, "at": "q = (0, 0, 1/3)", "equivalent_wavevectors": 2, "frequency_cm-1": 23, "speed_km_per_s": 5.9, "lifetime_ps": null, "percent_of_heat": null}, {"branch": 3, "at": "q = (1/7, 0, 1/3)", "equivalent_wavevectors": 6, "frequency_cm-1": 55, "speed_km_per_s": 5.1, "lifetime_ps": null, "percent_of_heat": null}, {"branch": 1, "at": "q = (1/7, 0, 0)", "equivalent_wavevectors": 6, "frequency_cm-1": 26, "speed_km_per_s": 2.7, "lifetime_ps": null, "percent_of_heat": null}, {"branch": 2, "at": "q = (1/7, 0, 2/3)", "equivalent_wavevectors": 6, "frequency_cm-1": 40, "speed_km_per_s": 2.9, "lifetime_ps": null, "percent_of_heat": null}, {"branch": 2, "at": "q = (0, 1/7, 1/3)", "equivalent_wavevectors": 6, "frequency_cm-1": 28, "speed_km_per_s": 2.7, "lifetime_ps": null, "percent_of_heat": null}, {"branch": 2, "at": "q = (1/7, 0, 1/3)", "equivalent_wavevectors": 6, "frequency_cm-1": 33, "speed_km_per_s": 2.9, "lifetime_ps": null, "percent_of_heat": null}], "heat_capacity_weighted_anharmonic_linewidth_percent_of_frequency": 4.8, "that_linewidth_without_four_phonon_scattering_percent": 2.8, "cubic_forces_at_classical_thermal_displacements_percent_of_harmonic": 16, "four_phonon_percent_of_heat_carrying_phonons_scattering": 27, "tunnelling_percent_of_conductivity": 32}, "ground_state": {"method": "r²SCAN", "program": "dft", "energy_above_hull_meV_per_atom": 6, "magnetic_order": "none"}, "notes_on_the_results": {"notes": ["Each supercell was also run at half its displacements. The harmonic constants were fitted to the combination of both sets of forces in which the quartic ones cancel.", "The conductivity along c may not be converged, since the mesh of phonons has no more wavevectors along c than the coarser one that checks it.", "In a piezoelectric crystal single modes' lifetimes are sensitive to the dynamical quadrupoles, which are left out. So the listed modes have no lifetimes or shares of the heat, and only the speed is given for the carriers.", "The conductivity would be 44% higher without four-phonon scattering, and unchanged in the relaxation-time approximation.", "Our own correction for the longest sound waves, which phono3py's mesh samples poorly, gives 4% of the conductivity.", "The grains' walls are taken to scatter every phonon. The conductivity in grains includes 0.61 W/(m K) of tunnelling, which was calculated again with the walls' scattering added to the modes' widths. The values by axis within one grain include tunnelling.", "Tunnelling isn't calculated again for the mean values without four-phonon scattering and with one isotope of each element, but is held at 0.61 W/(m K).", "By the fitted force constants, the lowest optical mode at Γ is 32 cm⁻¹, moving the atoms mostly perpendicular to c, with 100% of its kinetic energy on O (74% on O3 and 16% on O2); and the lowest mode of the waves that double the cell, at q = (0, 0, 3/2), is 42 cm⁻¹, moving the atoms mostly perpendicular to c, with 47% of its kinetic energy on Ba (22% on Ba2 and 19% on Ba3), 29% on W (28% on W2) and 15% on O. Under 40 cm⁻¹ the fit can be off by tens of cm⁻¹, and can hide a weak instability. A mode can be low because its atoms are heavy, so these shares needn't show which atom is held most loosely.", "At 300 K its phonons are strongly damped. Heat then also shifts their frequencies, which is left out, and can change the value by a third or more.", "A separate calculation of its harmonic spectrum, by frozen waves, found no imaginary mode at its own wavevectors."]}, "run_times": {"this_property": ["Drawing of randomly displaced supercells: 3 s on 4 vCPUs (Intel Xeon).", "r²SCAN single point, 54 runs: from 16 s (60 atoms, 6 k-points) to 2.8 min (100 atoms, 2×2×2 k-mesh) on 4 vCPUs, summing to 42 min.", "r²SCAN single point (100 atoms, 2×2×2 k-mesh): 3 s on one H100 GPU.", "r²SCAN single point, 19 runs: from 5 s (60 atoms, 2×2×2 k-mesh) to 23 s (100 atoms, 6 k-points) on 16 vCPUs, summing to 4.1 min.", "r²SCAN DFPT permittivity and Born charges with their ground state (20 atoms, 32 k-points, further k-points of its own for the field's response): 35 s on 4 vCPUs (AMD EPYC 9R45).", "r²SCAN single point, 70 runs: from 27 s (60 atoms, 2×2×2 k-mesh) to 4.9 min (100 atoms, 4 k-points) on 4 vCPUs (Intel Xeon), summing to 1.8 h.", "phono3py and FourPhonon, phonon Boltzmann transport with three-phonon scattering and randomly sampled four-phonon processes, after a fit of force constants to given forces (20 atoms, 441 three-phonon q-points): 11 min on 16 vCPUs (AMD EPYC).", "Together these used 14 vCPU-hours and 3 s of an H100."]}}